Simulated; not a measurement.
{"formula": "Ca3Au9Zn2", "space_group": "Immm", "property": "Mössbauer parameters", "of": {"nucleus": "197Au"}, "method": {"name": "r²SCAN", "program": "dft", "known_error": "Those of linear gold(I) were 11 to 38% too small, and those of square-planar gold(III) up to 1.9 mm/s off, most of all where the measured one is near zero."}, "notes": ["Spin–orbit coupling is left out, which can move the gradients at and beside Au. In our tests it moved some heavy elements' by next to nothing, and Bi's in Bi₂Se₃ by over half.", "The line was fitted to shifts from −1.47 to +2.45 mm/s, so one outside that range may be further off."], "values": {"sites": {"Au1": {"isomer_shift_mm_per_s": null, "quadrupole_splitting_mm_per_s": 2.94, "Vzz_1e21_V_per_m2": 27.2, "asymmetry": 0.33, "Vzz_axis": "along a"}, "Au2": {"isomer_shift_mm_per_s": null, "quadrupole_splitting_mm_per_s": 1.15, "Vzz_1e21_V_per_m2": 10.8, "asymmetry": 0.25, "Vzz_axis": "at 60° to its shortest bond (to Zn)"}, "Au3": {"isomer_shift_mm_per_s": null, "quadrupole_splitting_mm_per_s": -2.28, "Vzz_1e21_V_per_m2": -21.5, "asymmetry": 0.03, "Vzz_axis": "towards a neighbouring Au"}}}, "structure": {"cell": {"a": 4.206, "b": 10.569, "c": 12.974}, "sites": [["Ca", "2a", 0, 0, 0], ["Ca", "4i", 0, 0, 0.3032], ["Au", "2d", 0.5, 0, 0.5], ["Au", "8l", 0, 0.2933, 0.1276], ["Au", "8l", 0, 0.3724, 0.3405], ["Zn", "4h", 0, 0.2145, 0.5]], "relaxed_in": "r²SCAN", "starting_structure": "a calculated one from the Alexandria database"}, "ground_state": {"method": "r²SCAN", "program": "dft", "energy_above_hull_meV_per_atom": 39, "magnetic_order": "none"}, "notes_on_the_results": {"notes": ["The parameters are for atoms at rest. Velocities are for the γ ray of 77.3 keV. The splitting has the sign of eQVzz, for the ground level's tabulated quadrupole moment Q of +547 mb (Stone, IAEA, INDC(NDS)-0833, 2021). A site's number counts its element's sites in the structure's order.", "At Au1 the isomer shift comes out as +2.74 mm/s.", "At Au2 the isomer shift comes out as +3.39 mm/s.", "At Au3 the isomer shift comes out as +3.72 mm/s.", "By Löwdin's projections in the DFT code, Au1's d orbitals hold 9.76 electrons, and dxy + dx²−y² − (dxz + dyz)/2 − dz² is −0.04, with z along the axis of Vzz; Au2's d orbitals hold 9.76 electrons, and dxy + dx²−y² − (dxz + dyz)/2 − dz² is −0.02, with z along the axis of Vzz; Au3's d orbitals hold 9.74 electrons, and dxy + dx²−y² − (dxz + dyz)/2 − dz² is +0.02, with z along the axis of Vzz. These counts move charge from anions to cations, so they compare only between sites with like neighbours, and to about 0.03 electron. A positive imbalance makes Vzz more positive, but uneven p orbitals, which aren't counted, often outweigh it.", "The isomer shift is against a source in Pt, from the density at the nucleus by a straight line that is fitted to the measured shifts of 12 sites. It misses those by nearly a fifth of their range, so the shift isn't given as a value."]}, "run_times": {"this_property": ["r²SCAN single point with electric field gradients (14 atoms, 648 k-points): 2.6 min on 4 vCPUs (Intel Xeon).", "r²SCAN single point with electric field gradients on a coarser k-mesh as a check (14 atoms, 288 k-points): 2.0 min on 4 vCPUs (Intel Xeon).", "r²SCAN single point (14 atoms, 288 k-points): 16 s on 16 vCPUs (AMD EPYC).", "Together these used 23 vCPU-minutes."]}}